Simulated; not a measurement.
{"formula": "ZrNi", "space_group": "Cmcm", "property": "relaxed structure and ground state", "method": {"name": "r²SCAN", "program": "ABINIT 10.8.3", "in_general": "The crystal is relaxed with density functional theory in ABINIT, a plane-wave PAW code, using r²SCAN, a meta-GGA functional, with spin. DFT starts from a learned potential's guess (PET-MAD or PET-OMat) where that lies near the starting structure, and from the starting structure too where the guess goes far. A few collinear magnetic orders are tried wherever a moment survives, and the relaxation keeps the starting symmetry unless such an order lowers it. All this is at 0 K, for perfectly ordered crystals, without zero-point energy, spin–orbit coupling, a Hubbard U or long-range dispersion forces. ABINIT's PAW files are the JTH set, which was made with PBE."}, "values": {"volume_Å3_per_atom": 16.56, "density_g_per_cm3": 7.52, "formation_energy_eV_per_atom": -0.464, "band_gap_eV": 0.0, "magnetic_order": "none"}, "structure": {"cell": {"a": 3.268, "b": 10.025, "c": 4.044}, "sites": [["Zr", "4c", 0, 0.1382, 0.25], ["Ni", "4c", 0, 0.4169, 0.25]], "relaxed_in": "r²SCAN", "starting_structure": "a measured one from the Crystallography Open Database", "before_relaxation": {"space_group": "Cmcm", "cell": {"a": 3.268, "b": 9.937, "c": 4.101}, "sites": [["Zr", "4c", 0, 0.1391, 0.25], ["Ni", "4c", 0, 0.4183, 0.25]]}}, "measured": ["Measured at an unlisted temperature: a = 3.268 Å, b = 9.937 Å and c = 4.101 Å (Kirkpatrick et al., Acta Crystallographica 15, 252, 1962; COD 2310219). The relaxed volume is 0.5% smaller. In the measured cell, the relaxed fractional coordinates put every atom within 0.02 Å of its measured place."], "notes_on_the_results": {"notes": ["Relaxed ZrNi: space group Cmcm, 4 atoms in the primitive cell, 16.56 Å³ per atom, 7.52 g/cm³", "Neighbours: Zr has 7 Ni (4 at 2.66, 2 at 2.76 and 1 at 2.79 Å) and 8 Zr (2 at 3.27 and 6 at 3.43 Å). Ni has 2 Ni at 2.62 Å and 7 Zr (4 at 2.66, 2 at 2.76 and 1 at 2.79 Å).", "Formation energy: −0.464 eV per atom, from ω-Zr (space group P6/mmm, lower in r²SCAN than its usual form) and ferromagnetic fcc Ni (space group Fm-3m).", "Magnetism: no moments. No lower state came from starting with parallel or opposed spins.", "Band gap (r²SCAN): none, so it is a metal. The density of states at the Fermi level, averaged over about 0.1 eV, is 0.49 per eV per atom."]}, "run_times": {"this_calculation": ["ABINIT, r²SCAN single point, 11 runs (light settings): from 56 s (4 atoms, 384 k-points) to 14 min (8 atoms, 210 k-points, spin-polarised) on 16 vCPUs, summing to 59 min.", "The learned potential PET-OMat, finite-difference Hessian to precondition DFT's relaxation, 2 runs (4 atoms): 10 to 11 s each on 4 vCPUs (Intel Xeon).", "ABINIT, r²SCAN relaxation, 2 runs (4 atoms, 3 steps): 5.2 min (270 k-points) and 18 min (1,728 k-points) on 16 vCPUs.", "ABINIT, r²SCAN single point with band energies (4 atoms, 648 k-points, bands at 268 k-points): 3.6 min on 16 vCPUs (AMD EPYC).", "Together these used 23 vCPU-hours."]}}